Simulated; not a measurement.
{"formula": "MnScZr2S6", "space_group": "R3", "property": "relaxed structure and formation energy", "method": {"name": "r²SCAN", "program": "dft", "known_error": "On magnetic metals in our tests, it missed measured formation enthalpies by 0.08 eV per atom and volumes by 2% on average. Its competing phases and elements may have used any of our builds. Put on one zero, their energies agreed within 0.13 meV per atom in nine of ten, but about one magnetic run in fifty ended in another state."}, "notes": ["A learned potential took the relaxation's first steps, and DFT finished it. No distortion of lower symmetry was looked for, except any that an order of spins or orbitals brings, so the crystal may be unstable against one.", "The hull is built from a list of measured and predicted phases of these elements, in the same method. Most of those were relaxed by a learned potential and then loosely by DFT, which in a few left the potential's cell as it was.", "In our tests the cohesive energies of 22 transition metals missed by 0.4 eV per atom on average, and a compound carries its elements' errors in proportion.", "The states at the Fermi level are averaged over about 0.1 eV.", "A label such as Zr1 counts that element's sites, in the structure's order.", "Our list of phases has no other structure of this formula, so none was compared.", "Without a U, r²SCAN can turn an insulating sulfide or selenide with moments into a metal, as r²SCAN did GaV₄S₈ in our tests, though most such metals had no gap in HSE06 either.", "r²SCAN can give a metal moments that are too large, or that the real one lacks, and can choose the wrong order."], "caution": "Some of these results are doubtful; see the notes after them.", "structure": {"cell": {"a": 6.404, "c": 17.716}, "sites": [["Mn", "3a", 0, 0, 0], ["Sc", "3a", 0, 0, 0.496], ["Zr", "3a", 0, 0, 0.3103], ["Zr", "3a", 0, 0, 0.812], ["S", "9b", 0.0045, 0.3187, 0.403], ["S", "9b", 0.0192, 0.6675, 0.5709]], "relaxed_in": "r²SCAN", "before_relaxation": {"source": "a calculated one from the Alexandria database", "space_group": "R3", "cell": {"a": 6.395, "c": 17.785}, "sites": [["Mn", "3a", 0, 0, 0], ["Sc", "3a", 0, 0, 0.499], ["Zr", "3a", 0, 0, 0.3143], ["Zr", "3a", 0, 0, 0.816], ["S", "9b", 0.0002, 0.3186, 0.4064], ["S", "9b", 0.0193, 0.6691, 0.5748]]}}, "values": {"formation_energy_eV_per_atom": -1.701, "energy_above_hull_meV_per_atom": 83, "cohesive_energy_eV_per_atom": 5.34, "band_gap_eV": 0.0, "states_at_fermi_level_per_eV_per_atom": 0.29, "unenhanced_sommerfeld_coefficient_mJ_per_K2_per_mol_of_atoms": 0.7, "density_g_per_cm3": 3.76, "volume_Å3_per_atom": 20.98, "magnetic_order": "ferromagnetic", "kind_of_order_is_decided_in_this_method": true, "net_moment_μB_per_formula_unit": 4.0, "dimensions_of_bonding": 3, "is_polar": true, "nearest_neighbours_Å": {"Mn–S": 2.53, "Zr–S": 2.55, "Sc–S": 2.56}, "neighbours": {"Mn": "6 S (3 at 2.53 and 3 at 2.63 Å) [MnS₆ octahedron, angles 83 to 98°]", "Sc": "6 S (3 at 2.56 and 3 at 2.61 Å) [ScS₆ octahedron, angles 84 to 96°]", "Zr1": "6 S (3 at 2.55 and 3 at 2.61 Å) [ZrS₆ octahedron, angles 85 to 97°]", "Zr2": "6 S (3 at 2.55 and 3 at 2.59 Å) [ZrS₆ octahedron, angles 85 to 95°]", "S1": "1 Mn at 2.53 Å, 2 Zr at 2.55 and 2.61 Å and 1 Sc at 2.61 Å", "S2": "2 Zr at 2.55 and 2.59 Å, 1 Sc at 2.56 Å and 1 Mn at 2.63 Å"}, "shortest_distances_of_other_pairs_Å": {"Sc–Zr": 3.29, "Mn–Zr": 3.33}, "lowest_mixture_of_other_formulas": [{"formula": "MnSc2S4", "space_group": "Fd-3m", "share_of_atoms": 0.35, "formation_energy_eV_per_atom": -1.903, "structure_is_from": "the Materials Project"}, {"formula": "Zr5S8", "space_group": "R-3m", "share_of_atoms": 0.325, "formation_energy_eV_per_atom": -1.854, "structure_is_by_analogy": true}, {"formula": "ZrS2", "space_group": "P-3m1", "share_of_atoms": 0.225, "formation_energy_eV_per_atom": -1.793, "structure_is_from": "the Materials Project"}, {"formula": "MnS", "space_group": "F-43m", "share_of_atoms": 0.1, "formation_energy_eV_per_atom": -1.12, "structure_is_from": "the Materials Project"}], "energy_above_that_mixture_meV_per_atom": 83}, "notes_on_the_results": {"notes": ["Through its 6 S, Mn shares a face with 1 Zr, edges with 3 Zr, and corners with 6 Sc and 3 Zr. Through its 6 S, Sc shares a face with 1 Zr, edges with 3 Zr, and corners with 6 Mn and 3 Zr. Through its 6 S, Zr1 shares a face with 1 Sc, edges with 3 Mn, and corners with 3 Sc and 6 Zr (Zr–S–Zr 133 to 134°). Through its 6 S, Zr2 shares a face with 1 Mn, edges with 3 Sc, and corners with 3 Mn and 6 Zr (Zr–S–Zr 133 to 134°).", "The formation energy is relative to antiferromagnetic δ-Mn (lower in r²SCAN than its usual form), hcp Sc (ferromagnetic in r²SCAN, unlike the real metal; the moments lower that metal by about 40 meV per Sc atom), ω-Zr (lower in r²SCAN than its usual form) and orthorhombic S₈.", "The MnS in the mixture lies 45 meV per atom below its usual form, which is in space group Fm-3m (COD 9008675).", "The Mn ions lie on a symmetry axis and, by a rough count from the net moment, may have their d level partly filled. Uniform strains that split it led to no clearly lower state, but no run started from a Jahn–Teller distortion that alternates from ion to ion. So r²SCAN could have missed a gap that needs such a distortion, or an order of the orbitals or charges.", "Its electrons could fill whole bands, but these overlap the next by at least 0.87 eV."]}, "run_times": {"relaxation_and_ground_state": ["The learned potential PET-OMat, first guess at the structure, which DFT may not use (10 atoms): 9 s on 4 vCPUs (AMD EPYC).", "r²SCAN single point, 2 runs (10 atoms, spin-polarised): 13 s (98 k-points, light settings) and 14 s (4×4×4 k-mesh) on 4 vCPUs (AMD EPYC).", "r²SCAN single point, 12 runs (spin-polarised): from 8 s (10 atoms, 98 k-points, light settings) to 48 s (40 atoms, 128 k-points) on 16 vCPUs, summing to 4.6 min.", "r²SCAN relaxation, 3 runs (spin-polarised): from 18 s (10 atoms, 6×6×6 k-mesh, 6 steps) to 36 s (40 atoms, 64 k-points, 5 steps) on 16 vCPUs (AMD EPYC), summing to 81 s.", "r²SCAN single point with band energies, 3 runs (10 atoms, 8×8×8 k-mesh, spin-polarised): from 21 s (bands at 45 k-points) to 26 s (bands at 172 k-points) on 16 vCPUs (AMD EPYC), summing to 71 s.", "Together these used 1.9 vCPU-hours."]}}